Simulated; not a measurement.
{"formula": "C6H16Ag2Br4N2", "space_group": "P2_1/c", "property": "spin–orbit splittings at the band edges", "method": {"name": "r²SCAN with spin–orbit coupling", "program": "dft", "known_error": "In our tests on 11 semiconductors with no atom heavier than tellurium, r²SCAN's split-off energies were typically 5% under the measured ones (in Carrier and Wei, arXiv:cond-mat/0403409), while its gaps are usually too narrow, and its spin splittings have had only one test against measurement (Sakano et al., arXiv:1205.3005)."}, "notes": ["The bands, and so the gap, were made self-consistent with spin–orbit coupling, with no atom moved.", "The crystal has an inversion, which with time reversal keeps every level twofold, so no band's spins are split.", "Coordinates of k are in the reciprocal axes of the conventional cell.", "The remaining notes are on the crystal's structure and ground state.", "r²SCAN+rVV10 puts Cu's and Ag's filled d levels too high, so such a compound's gap is typically 0.6 to 1.1 eV too narrow, and can close."], "structure": {"cell": {"a": 7.755, "b": 7.99, "c": 12.846, "beta": 118.58}, "sites": [["Ag", "4e", 0.0133, 0.0318, 0.3928], ["C", "4e", 0.2554, 0.063, 0.108], ["C", "4e", 0.4145, 0.0044, 0.0804], ["C", "4e", 0.4692, 0.6498, 0.4297], ["N", "4e", 0.3227, 0.5912, 0.4656], ["H", "4e", 0.1511, 0.1445, 0.0377], ["H", "4e", 0.1779, 0.5435, 0.6196], ["H", "4e", 0.2166, 0.5174, 0.3993], ["H", "4e", 0.2559, 0.6962, 0.4773], ["H", "4e", 0.3203, 0.1337, 0.1905], ["H", "4e", 0.3894, 0.7124, 0.3442], ["H", "4e", 0.4362, 0.2409, 0.0042], ["H", "4e", 0.487, 0.0843, 0.8525], ["Br", "4e", 0.0531, 0.2067, 0.7747], ["Br", "4e", 0.3266, 0.5574, 0.0964]], "relaxed_in": "r²SCAN+rVV10", "starting_structure": "a measured one from the Crystallography Open Database"}, "values": {"r²SCAN_gap_without_the_coupling_eV": 3.2, "r²SCAN_gap_with_the_coupling_eV": 3.18, "valence_top_at": "near k = (0.25, 0, 0)", "conduction_bottom_at": "Γ", "valence_spin_splitting_meV": 0, "valence_spin_splitting_coefficient_α_eV_Å": 0, "conduction_spin_splitting_meV": 0, "conduction_spin_splitting_coefficient_α_eV_Å": 0}, "ground_state": {"method": "r²SCAN+rVV10", "program": "dft", "energy_above_hull_meV_per_atom": 76, "magnetic_order": "none"}, "notes_on_the_results": {"notes": ["Without the coupling, neither edge is a threefold level that lies clear of the other bands, so no split-off energy is given."]}, "run_times": {"this_property": ["r²SCAN single point, 2 runs (60 atoms): 9 s (18 k-points) and 16 s (60 k-points) on 16 vCPUs (AMD EPYC).", "r²SCAN single point with band energies, 2 runs (60 atoms, 18 k-points): 14 s (bands at 22 k-points) and 30 s (bands at 69 k-points) on 16 vCPUs (AMD EPYC).", "r²SCAN+SOC single point with band energies (60 atoms, 18 k-points, with a search for the band edges over many further k-points): 40 s on 16 vCPUs (AMD EPYC).", "Together these used 29 vCPU-minutes."]}}